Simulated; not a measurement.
{"formula": "AgSbS2", "space_group": "C2/c", "property": "spin–orbit splittings at the band edges", "method": {"name": "r²SCAN with spin–orbit coupling", "program": "dft", "known_error": "In our tests on 11 semiconductors with no atom heavier than tellurium, r²SCAN's split-off energies were typically 5% under the measured ones (in Carrier and Wei, arXiv:cond-mat/0403409), while its gaps are usually too narrow, and its spin splittings have had only one test against measurement (Sakano et al., arXiv:1205.3005)."}, "notes": ["The bands, and so the gap, were made self-consistent with spin–orbit coupling, with no atom moved.", "The crystal has an inversion, which with time reversal keeps every level twofold, so no band's spins are split.", "Coordinates of k are in the reciprocal axes of the conventional cell.", "The remaining notes are on the crystal's structure and ground state.", "r²SCAN puts Cu's and Ag's filled d levels too high, so such a compound's gap is typically 0.6 to 1.1 eV too narrow, and can close."], "caution": "The crystal's structure or ground state is in some doubt; see the notes after the results.", "structure": {"cell": {"a": 12.796, "b": 4.627, "c": 13.274, "beta": 98.65}, "sites": [["Ag", "4a", 0, 0, 0], ["Ag", "4e", 0, 0.4918, 0.25], ["Sb", "8f", 0.2451, 0.0244, 0.8722], ["S", "8f", 0.1087, 0.3075, 0.4142], ["S", "8f", 0.1439, 0.1522, 0.699]], "relaxed_in": "r²SCAN", "starting_structure": "a measured one from the Crystallography Open Database"}, "values": {"r²SCAN_gap_without_the_coupling_eV": 1.6, "r²SCAN_gap_with_the_coupling_eV": 1.57, "valence_top_at": "near k = (0.01, 0.32, 0.04)", "conduction_bottom_at": "near k = (0.37, 0, 0.12)", "valence_spin_splitting_meV": 0, "valence_spin_splitting_coefficient_α_eV_Å": 0, "conduction_spin_splitting_meV": 0, "conduction_spin_splitting_coefficient_α_eV_Å": 0}, "measured": ["Measured: band gap 1.7 eV (miargyrite)."], "ground_state": {"method": "r²SCAN", "program": "dft", "energy_above_hull_meV_per_atom": 0, "magnetic_order": "none"}, "notes_on_the_results": {"notes": ["Without the coupling, neither edge is a threefold level that lies clear of the other bands, so no split-off energy is given.", "The remaining notes are on the crystal's structure and ground state.", "Learned potentials relaxed some other structures of this formula and put them higher, and DFT didn't calculate them, so one may still be lower."]}, "run_times": {"this_property": ["r²SCAN+SOC single point with band energies (16 atoms, 30 k-points, with a search for the band edges over many further k-points): 34 s on 16 vCPUs (AMD EPYC)."]}}